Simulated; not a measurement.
{"formula": "BiMgInBr6", "space_group": "P-31c", "property": "refractive index and optical absorption", "method": {"name": "r²SCAN+rVV10 by independent particles, moved to HSE06's gap, without excitons, local fields, phonons or spin–orbit coupling", "program": "dft", "known_error": "In our tests on 54 crystals with direct gaps over 1.2 eV, it missed the refractive index measured below the gap by 3% on average, while Abbe numbers were about a quarter too high, and absorption near the edge was often only half the measured."}, "notes": ["The onsets share the error of HSE06's gap. In our tests on 56 compounds of Tl, Pb or Bi, HSE06 without spin–orbit coupling missed the measured gap by 0.5 eV on average, and was usually too wide.", "The remaining notes are on the crystal's structure and ground state.", "Without spin–orbit coupling, the gap in r²SCAN+rVV10 of a compound of Pb, Bi or Po can be far wider than the real one, as it is in PbTe and Bi₂Te₃.", "With spin–orbit coupling a gap in r²SCAN+rVV10 is usually too narrow, so it needn't be nearer the real one than the gap without."], "caution": "Some of these results are doubtful; see the notes after them.", "values": {"refractive_index_at_long_wavelengths": 2.14, "electronic_permittivity": 4.59, "refractive_index_at_589_nm": 2.28, "refractive_index_at_589_nm_by_polarisation": {"across c": 2.29, "along c": 2.26}, "birefringence_at_long_wavelengths": 0.024, "birefringence_at_589_nm": 0.023, "abbe_number": 9.9, "onset_of_direct_absorption_at_1_per_μm_eV": 3.14, "onset_above_band_gap_eV": 0.1, "onset_of_direct_absorption_at_10_per_μm_eV": 3.35, "direct_absorption_at_589_nm_per_μm": 0, "efficiency_of_an_ideal_solar_cell_0.5_μm_thick_by_direct_absorption_percent": 3.1}, "structure": {"cell": {"a": 7.153, "c": 13.812}, "sites": [["Bi", "2c", "1/3", "2/3", 0.25], ["Mg", "2d", "2/3", "1/3", 0.25], ["In", "2b", 0, 0, 0], ["Br", "12i", 0.0198, 0.3786, 0.6343]], "relaxed_in": "r²SCAN+rVV10", "starting_structure": "a calculated one from the Alexandria database"}, "ground_state": {"method": "r²SCAN+rVV10", "program": "dft", "energy_above_hull_meV_per_atom": 68, "magnetic_order": "none"}, "notes_on_the_results": {"notes": ["Every transition is moved up by 0.40 eV, which makes the least direct gap 3.12 eV, as in HSE06. The band gap in HSE06 is 3.04 eV, and without phonons nothing is absorbed between the two.", "The transition across r²SCAN+rVV10's least direct gap, at Γ, is allowed: its Kane energy 2|p|²/m is 1.56 eV, as a mean over polarisations (0.00 across c and 4.7 along c).", "The polarisations' onsets lie close together: their spread, from where one reaches 1 per μm to where all do, is 0.02 eV.", "Up to 10 eV, the mean ε₂, smoothed by 0.1 eV, has peaks of 3.9 at 3.5 eV, 9.5 at 5.4 eV and 3.3 at 6.9 eV.", "Sunlight (AM1.5G) offers 1.7 mA/cm² above the band gap of 3.04 eV, of which a film 500 nm thick on a mirror, with no reflection at its front, absorbs 1.2 by direct transitions. With only the radiative loss of a perfect absorber with that gap, a film's efficiency would be 3.1%.", "Spin–orbit coupling, which is left out, narrows the least direct gap by 0.97 eV, and may move the onsets by as much. The Abbe number would be lower, with the edge so near to blue light. A solar cell's efficiency could be far from this one."]}, "run_times": {"this_property": ["HSE06 single point with band energies (18 atoms, 32 k-points, bands at 4 k-points): 49 s on 32 vCPUs (Intel Xeon).", "r²SCAN+rVV10 single point with independent-particle optics (18 atoms, 32 k-points, 185 bands, k·p interpolation between the k-points): 2.5 min on 4 vCPUs (Intel Xeon).", "r²SCAN+rVV10 single point with independent-particle optics (18 atoms, 32 k-points, 1 k-point for the optics, 43 empty bands): 61 s on 4 vCPUs (Intel Xeon).", "Together these used 40 vCPU-minutes."]}}